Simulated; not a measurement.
{"formula": "Ti2TaNi2Al5", "space_group": "P4/mbm", "property": "electric field gradients and quadrupole couplings", "method": {"name": "r²SCAN", "program": "our DFT code", "known_error": "In our tests on 74 crystals, 83 quadrupole couplings of various elements lay typically 10% from the measured ones, and within 25% four times in five, though small ones can be far off."}, "notes": ["The gradients are for atoms at rest. Vzz is the tensor's principal value of largest size. A coupling is the size of eQVzz/h, for the isotope's tabulated quadrupole moment Q (Stone, IAEA, INDC(NDS)-0833, 2021). A site's number counts its element's sites in the structure's order.", "Spin–orbit coupling is left out, which can move the gradients at and beside Ta. In our tests it moved some heavy elements' by next to nothing, and Bi's in Bi₂Se₃ by over half.", "The gradient at Ni is less sure than the known error says. In our repeats of gradients over 0.3 × 10²¹ V/m² that passed our other checks, our DFT code's and VASP's sizes differed by over a quarter at 17 of 48 sites of Ni and 12 of 44 of Ir, against 4% of all others."], "caution": "Some of these results are doubtful; see the notes after them.", "structure": {"cell": {"a": 8.643, "c": 3.925}, "sites": [["Ti", "4g", 0.1768, 0.6768, 0], ["Ta", "2a", 0, 0, 0], ["Ni", "4g", 0.3806, 0.8806, 0], ["Al", "2c", 0, 0.5, 0.5], ["Al", "8j", 0.0701, 0.2099, 0.5]], "relaxed_in": "r²SCAN", "starting_structure": "a calculated one from the Alexandria database"}, "values": {"sites": {"Ti": {"Vzz_1e21_V_per_m2": 3.67, "asymmetry": 0.76, "isotope": "49Ti", "quadrupole_coupling_size_MHz": 21.9, "highest_NQR_line_MHz": 4.4}, "Ta": {"Vzz_1e21_V_per_m2": 5.25, "asymmetry": 0.0, "isotope": "181Ta", "quadrupole_coupling_size_MHz": 403, "highest_NQR_line_MHz": 86.3}, "Ni": {"Vzz_1e21_V_per_m2": -3.1, "asymmetry": 0.39, "isotope": "61Ni", "quadrupole_coupling_size_MHz": 12.1, "highest_NQR_line_MHz": 6.22}, "Al1": {"Vzz_1e21_V_per_m2": -1.64, "asymmetry": 0.18, "Vzz_axis": "along c", "isotope": "27Al", "quadrupole_coupling_size_MHz": 5.82, "highest_NQR_line_MHz": 1.74}, "Al2": {"Vzz_1e21_V_per_m2": 1.87, "asymmetry": 0.86, "Vzz_axis": "at right angles to c", "isotope": "27Al", "quadrupole_coupling_size_MHz": 6.64, "highest_NQR_line_MHz": 1.8}}}, "ground_state": {"method": "r²SCAN", "program": "our DFT code", "energy_above_hull_meV_per_atom": 104, "magnetic_order": "none"}, "notes_on_the_results": {"notes": ["By Löwdin's projections, Al1's p orbital along the axis of Vzz holds 1.00 electrons, and the two across it 0.81 each on average; Al2's p orbital along the axis of Vzz holds 0.78 electrons, and the two across it 0.85 each on average. These counts move charge from anions to cations, so they compare only between sites with like neighbours, and to about 0.03 electron. In our tests an imbalance of under 0.2 electron followed the gradient poorly.", "At Ti, Ta and Ni, a coarser mesh of k-points may change the gradient by up to a quarter, or by 0.04 × 10²¹ V/m² where it is small.", "Where the asymmetry is near 1, Vzz's sign and axis say little."]}, "run_times": {"this_property": ["Our DFT code, r²SCAN single point with electric field gradients, 2 runs (20 atoms): 13 s (288 k-points) and 24 s (648 k-points) on 16 vCPUs (Intel Xeon).", "Our DFT code, r²SCAN single point (20 atoms, 288 k-points): 17 s on 16 vCPUs (Intel Xeon).", "Together these used 14 vCPU-minutes."]}}